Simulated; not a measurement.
{"formula": "Ca2LaPtO6", "space_group": "P2_1/c", "property": "Bader charges", "method": {"name": "r²SCAN, with Bader's analysis of the density", "program": "our DFT code", "known_error": "In our tests on over 100 crystals, our DFT code's and VASP's mean charges of an element differed by 0.01 e in the median, and by about 0.3 e at most, in perchlorates, where our DFT code's match a calculation with all the electrons."}, "notes": ["A Bader charge is not an oxidation state: in a salt it's usually smaller, and in an alloy it also counts how the atoms share the space.", "Our own script averages the atoms' charges, and gives any maximum of the density on a bond between two like atoms of a non-metal or metalloid to those atoms.", "Electrons between the atoms, as in an electride, count as an atom's unless the density has a maximum there.", "The values leave out spin–orbit coupling.", "The remaining notes are on the crystal's structure and ground state.", "Without a U, r²SCAN can turn an insulating oxide or halide with moments into a metal.", "The magnetic orders were compared without spin–orbit coupling, which is strong on Pt, and can change which is lowest.", "r²SCAN can give a metal moments that are too large, or that the real one lacks, and can choose the wrong order."], "caution": "The crystal's structure or ground state is in some doubt; see the notes after the results.", "structure": {"cell": {"a": 5.668, "b": 5.923, "c": 9.877, "beta": 124.12}, "sites": [["Ca", "4e", 0.2699, 0.0574, 0.7464], ["La", "2a", 0, 0, 0], ["Pt", "2d", 0.5, 0, 0.5], ["O", "4e", 0.1512, 0.0614, 0.2787], ["O", "4e", 0.2813, 0.6843, 0.0624], ["O", "4e", 0.4094, 0.2261, 0.078]], "relaxed_in": "r²SCAN", "starting_structure": "a calculated one from the Alexandria database"}, "values": {"mean_charges_e": {"Ca": 1.6, "La": 2.09, "Pt": 1.81, "O": -1.18}, "mean_basin_volumes_Å3": {"Ca": 12.2, "La": 18.0, "Pt": 11.8, "O": 13.8}}, "ground_state": {"method": "r²SCAN", "program": "our DFT code", "energy_above_hull_meV_per_atom": 111, "magnetic_order": "ferromagnetic"}, "notes_on_the_results": {"notes": ["The remaining notes are on the crystal's structure and ground state.", "Spin–orbit coupling takes the ground state's density of states at the Fermi level from 0.33 to 0.51 per eV per atom. So large a change may come from a sharp peak, and is then unreliable.", "Spin–orbit coupling takes the ground state's largest spin moment from 0.35 to 0.21 μB."]}, "run_times": {"this_property": ["Our DFT code, r²SCAN single point with Bader charges (20 atoms, 384 k-points, spin-polarised): 93 s on 16 vCPUs (AMD EPYC)."]}}